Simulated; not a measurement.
{"material": "amorphous SiO₂/largely crystalline HfO₂ with an oxide layer of 75% Ba and 25% Pb", "family": "dipole layers between amorphous silica and largely crystalline hafnia", "design": {"dopant": "Pb", "codopant": "Ba", "share": 75}, "added_cations_1e14_per_cm2": {"Ba": 5.44, "Pb": 1.81}, "method": "Learned potentials made this structure. NEP89 quenched the two films, and PET-MAD relaxed them, and then, with every mass set to 25 u, melted the middle of the stack at 5000 K, held it at 3200 K for 4.5 ps, cooled it to 1400 K in 9 ps and then to 100 K, and relaxed it. r²SCAN at 500 eV (PAW, Γ point, dipole correction) then relaxed it for up to 12 steps, towards 0.12 eV/Å. Atoms tagged 0 stayed where the potentials put them, and those tagged 2 moved as one body. The undoped stacks' and crystalline oxides' values were calculated beforehand in the DFT code, with the same PAW files. A threshold shift is the vacuum step of a blank, which is the same stack with a layer of HfO₂, less this stack's.", "check_against_measurements": "This method missed its check: for six elements, differences between mean shifts were 0.32 V off, where 0.25 was allowed and predicting no change gives 0.44. That supports a large change's direction, and not its size. The other quantities are unchecked. No measured shift was compared for Ba. No measured shift was compared for Pb.", "limits": "There is no silicon channel, gate metal or fixed charge, and the layer was put at the interface by hand. The potentials have no explicit long-range electrostatics. PET-MAD's energies favour large dipoles more than r²SCAN's do, so it probably exaggerates differences between layers. The slab's free faces can set its gap. The melt's height is fixed by an assumed volume for each oxide, which the added thickness mostly repeats.", "note": "This is one small glass. Its step scatters from glass to glass by 0.6 to 1.2 V, depending on the layer, so only the mean of many is a prediction. A state's shares are as the DFT code divides it among the atoms, and another division would give other shares.", "zero_of_the_shifts": "The blank only adds HfO₂ to HfO₂, which should shift nothing, yet its vacuum step lies 0.26 ± 0.05 V from that of the stack with no layer, for an unknown cause. So the zero of these shifts is unsure by about that much, and those from the blank were mostly more negative than the measured ones.", "threshold_shift_of_all_cells_V": {"mean": -1.368, "standard_error": 0.085, "cells": 128, "mean_from_the_stack_with_no_layer": -1.103}, "r2SCAN": {"vacuum_step_hafnia_less_silica_eV": 0.765, "slab_gap_eV": 2.693, "highest_filled_state_shares": {"O": 0.77, "Si": 0.0, "Hf": 0.03, "Ba": 0.01, "Pb": 0.18}, "lowest_empty_state_shares": {"O": 0.35, "Si": 0.0, "Hf": 0.05, "Ba": 0.05, "Pb": 0.54}, "threshold_shift_V": -1.561, "largest_force_left_eV_per_angstrom": 0.394, "dopants": {"Ba": {"effective_coordination_number": 5.24, "oxygen_bond_angstrom": 2.678, "share_of_its_oxygens_on_Si": 0.43, "share_of_its_oxygens_on_Hf": 0.63}, "Pb": {"effective_coordination_number": 3.1, "oxygen_bond_angstrom": 2.291, "share_of_its_oxygens_on_Si": 0.29, "share_of_its_oxygens_on_Hf": 0.86}}, "Si_O_Si_bridges": 45, "oxygens_on_one_Si": 7, "O_O_bonds": 0}, "structure_from_the_learned_potentials": {"cell_angstrom": [10.5, 10.5, 29.0], "elements": "O Si O O Si O O O Si O O O Si Si O O Si O O Si Si Si O O O O O O O Si Si O O Si O Si Si O Si O O O O O O O Si O O Si O Si O Si O Si O O O Si O O O Si O O Si Si O O O O O O Hf O O Hf O Hf O Hf O O Hf O O O O O O Hf O O Hf Hf O O Hf O Hf O O O O O O Hf Hf Hf O Hf O Hf Hf O Hf O O O O Hf O O O Hf Hf O O Hf O O O Hf O O Hf O O O Hf O O O O Ba O O Pb Pb Ba O Ba Ba O O O Ba O Ba", "tags": "1110100111100111100000000110110111001101000010001111101001101001000010112221222212112121221121211111221121111122211211221122122112221211122212211111111111111111", "positions_angstrom": [[0.227, 6.345, 12.504], [0.491, 9.614, 10.044], [5.962, 6.178, 8.96], [5.727, 4.44, 7.091], [3.854, 8.798, 12.761], [9.86, 3.636, 5.691], [4.069, 10.345, 7.429], [7.436, 7.892, 10.341], [9.714, 4.998, 12.574], [7.028, 4.065, 9.612], [5.304, 8.249, 12.095], [3.89, 1.062, 5.087], [5.192, 7.603, 5.875], [6.301, 1.231, 10.51], [9.311, 4.374, 11.011], [3.21, 5.676, 8.732], [2.04, 7.081, 8.912], [2.062, 2.992, 5.44], [9.553, 6.292, 5.849], [6.739, 4.906, 8.248], [4.602, 10.347, 5.884], [10.162, 10.208, 6.317], [0.714, 2.523, 7.627], [4.682, 3.587, 5.003], [3.867, 2.398, 7.345], [7.729, 9.017, 12.848], [1.289, 8.668, 8.985], [0.279, 1.008, 5.519], [9.195, 2.587, 9.104], [8.392, 8.57, 9.166], [3.622, 2.554, 5.726], [1.405, 6.484, 10.342], [5.164, 1.661, 11.574], [6.81, 8.842, 11.598], [6.201, 0.14, 6.052], [4.479, 6.776, 8.719], [1.321, 7.323, 11.744], [0.631, 0.837, 9.931], [4.22, 1.172, 8.371], [3.32, 1.286, 9.756], [7.399, 4.626, 5.115], [4.439, 8.884, 5.177], [8.222, 4.952, 7.562], [5.248, 6.187, 5.08], [5.744, 1.429, 8.982], [1.017, 6.368, 7.556], [5.783, 4.693, 5.498], [9.318, 7.638, 8.184], [0.044, 3.686, 13.082], [0.018, 2.734, 14.457], [3.441, 10.143, 11.901], [3.596, 1.186, 11.443], [0.797, 8.88, 11.523], [8.778, 4.847, 6.015], [6.552, 10.19, 10.739], [7.301, 9.563, 6.554], [8.658, 9.953, 5.776], [2.785, 2.31, 12.229], [2.756, 7.567, 12.475], [10.303, 7.266, 6.94], [7.598, 2.108, 11.039], [10.142, 0.188, 7.871], [4.367, 7.405, 7.245], [8.331, 3.327, 10.249], [7.586, 9.566, 8.157], [0.325, 8.695, 6.286], [10.347, 1.604, 8.638], [0.586, 2.57, 6.011], [8.366, 5.344, 13.297], [6.732, 8.081, 6.152], [9.383, 9.481, 10.042], [3.568, 7.84, 9.538], [8.788, 9.526, 21.983], [5.288, 6.803, 22.182], [1.789, 8.277, 23.568], [7.105, 0.34, 20.362], [3.53, 1.881, 23.992], [0.035, 0.441, 22.462], [5.282, 4.274, 21.985], [0.035, 5.69, 22.469], [2.446, 4.859, 14.342], [5.29, 8.276, 23.572], [3.586, 5.676, 20.327], [2.778, 10.144, 17.686], [7.036, 0.439, 22.469], [3.948, 8.368, 19.779], [7.034, 1.879, 23.997], [3.563, 3.898, 16.371], [0.038, 9.572, 23.935], [1.786, 6.802, 22.18], [7.024, 5.793, 20.375], [8.54, 4.396, 19.71], [1.785, 1.553, 22.176], [0.248, 10.326, 19.945], [8.782, 3.026, 23.573], [2.198, 9.42, 19.448], [3.483, 0.396, 20.316], [8.304, 10.361, 18.029], [7.377, 1.766, 18.373], [9.143, 2.537, 19.066], [1.783, 3.025, 23.569], [7.042, 9.572, 23.945], [8.997, 5.345, 18.025], [6.367, 10.15, 15.774], [3.538, 7.133, 23.992], [6.492, 8.439, 19.209], [5.503, 0.594, 18.172], [5.359, 6.719, 19.687], [10.086, 7.495, 17.422], [3.531, 3.098, 14.449], [0.035, 1.878, 23.993], [3.536, 5.69, 22.467], [8.787, 6.803, 22.181], [4.311, 10.071, 16.137], [1.663, 5.768, 19.656], [8.785, 1.556, 22.18], [6.99, 8.902, 17.169], [5.19, 5.682, 18.078], [3.54, 9.575, 23.943], [0.04, 7.13, 23.996], [10.386, 5.397, 20.392], [1.522, 4.622, 16.105], [5.294, 9.524, 21.987], [5.286, 1.552, 22.183], [1.741, 4.487, 18.207], [8.789, 8.276, 23.57], [7.035, 5.688, 22.47], [0.776, 6.404, 16.221], [5.062, 8.272, 16.895], [3.535, 0.439, 22.466], [7.026, 4.321, 23.946], [1.792, 9.524, 21.982], [0.081, 9.209, 16.688], [5.282, 3.027, 23.571], [9.168, 7.908, 19.171], [1.379, 7.575, 18.898], [5.265, 9.996, 19.834], [8.777, 4.276, 21.988], [7.04, 7.129, 23.997], [1.783, 4.274, 21.986], [8.866, 9.624, 19.856], [0.028, 4.321, 23.942], [3.531, 4.324, 23.943], [7.532, 2.503, 16.583], [3.89, 9.074, 14.335], [6.871, 1.582, 14.265], [8.3, 7.704, 16.338], [6.724, 3.378, 19.293], [4.69, 6.04, 16.014], [7.998, 4.704, 16.197], [1.846, 3.823, 10.321], [10.083, 3.799, 15.668], [0.252, 1.142, 17.327], [9.788, 9.079, 14.253], [5.276, 3.782, 13.839], [4.223, 1.314, 15.157], [1.51, 2.461, 15.069], [6.066, 5.536, 12.394], [9.65, 1.405, 14.355], [4.158, 3.231, 18.961]]}, "structure_after_r2SCAN": {"cell_angstrom": [10.5, 10.5, 29.0], "elements": "O Si O O Si O O O Si O O O Si Si O O Si O O Si Si Si O O O O O O O Si Si O O Si O Si Si O Si O O O O O O O Si O O Si O Si O Si O Si O O O Si O O O Si O O Si Si O O O O O O Hf O O Hf O Hf O Hf O O Hf O O O O O O Hf O O Hf Hf O O Hf O Hf O O O O O O Hf Hf Hf O Hf O Hf Hf O Hf O O O O Hf O O O Hf Hf O O Hf O O O Hf O O Hf O O O Hf O O O O Ba O O Pb Pb Ba O Ba Ba O O O Ba O Ba", "tags": "1110100111100111100000000110110111001101000010001111101001101001000010112221222212112121221121211111221121111122211211221122122112221211122212211111111111111111", "positions_angstrom": [[0.117, 6.266, 12.388], [0.482, 9.606, 10.038], [5.958, 6.164, 8.954], [5.727, 4.44, 7.091], [3.785, 8.76, 12.581], [9.86, 3.636, 5.691], [4.069, 10.345, 7.429], [7.347, 7.854, 10.168], [9.66, 4.897, 12.349], [6.928, 3.972, 9.535], [5.202, 8.261, 11.849], [3.89, 1.062, 5.087], [5.192, 7.603, 5.875], [6.326, 1.126, 10.544], [9.209, 4.455, 10.757], [3.22, 5.687, 8.752], [2.036, 7.085, 8.906], [2.062, 2.992, 5.44], [9.553, 6.292, 5.849], [6.739, 4.906, 8.248], [4.602, 10.347, 5.884], [10.162, 10.208, 6.317], [0.714, 2.523, 7.627], [4.682, 3.587, 5.003], [3.867, 2.398, 7.345], [7.673, 8.241, 12.75], [1.292, 8.684, 8.97], [0.279, 1.008, 5.519], [9.08, 2.479, 9.018], [8.39, 8.564, 9.139], [3.622, 2.554, 5.726], [1.351, 6.524, 10.302], [5.107, 1.403, 11.546], [6.792, 8.674, 11.534], [6.201, 0.14, 6.052], [4.479, 6.776, 8.719], [1.237, 7.294, 11.732], [0.594, 0.821, 9.942], [4.22, 1.172, 8.371], [3.278, 1.285, 9.691], [7.399, 4.626, 5.115], [4.439, 8.884, 5.177], [8.222, 4.952, 7.562], [5.248, 6.187, 5.08], [5.756, 1.268, 9.013], [1.017, 6.368, 7.556], [5.783, 4.693, 5.498], [9.318, 7.638, 8.184], [0.017, 3.517, 12.626], [0.075, 2.8, 14.153], [3.248, 10.002, 11.659], [3.532, 1.04, 11.33], [0.721, 8.848, 11.521], [8.778, 4.847, 6.015], [6.878, 10.196, 10.97], [7.301, 9.563, 6.554], [8.658, 9.953, 5.776], [2.76, 2.102, 12.212], [2.691, 7.516, 12.425], [10.303, 7.266, 6.94], [7.542, 2.139, 11.033], [10.142, 0.188, 7.871], [4.367, 7.405, 7.245], [8.271, 3.29, 10.15], [7.586, 9.566, 8.157], [0.325, 8.695, 6.286], [10.347, 1.604, 8.638], [0.586, 2.57, 6.011], [8.315, 5.025, 13.13], [6.732, 8.081, 6.152], [9.371, 9.447, 10.041], [3.57, 7.859, 9.516], [9.016, 9.763, 21.388], [5.516, 7.04, 21.587], [2.017, 8.514, 22.973], [7.309, 0.594, 19.757], [3.758, 2.119, 23.397], [0.263, 0.678, 21.867], [5.51, 4.511, 21.391], [0.263, 5.927, 21.874], [2.323, 4.723, 13.516], [5.519, 8.514, 22.978], [3.85, 5.851, 19.702], [2.944, 10.276, 17.257], [7.264, 0.676, 21.874], [4.188, 8.538, 19.296], [7.262, 2.116, 23.402], [3.669, 4.312, 15.71], [0.266, 9.81, 23.34], [2.014, 7.04, 21.585], [7.259, 6.024, 19.772], [8.784, 4.63, 19.182], [2.013, 1.79, 21.581], [0.45, 10.507, 19.422], [9.01, 3.263, 22.978], [2.398, 9.542, 19.043], [3.705, 0.585, 19.738], [8.544, 10.584, 17.477], [7.632, 1.99, 17.941], [9.392, 2.784, 18.463], [2.011, 3.262, 22.974], [7.27, 9.81, 23.35], [9.249, 5.579, 17.478], [6.58, 10.215, 15.182], [3.766, 7.37, 23.397], [6.793, 8.653, 18.728], [5.709, 0.673, 17.547], [5.6, 6.922, 19.087], [10.357, 7.639, 16.941], [3.583, 3.162, 14.007], [0.263, 2.115, 23.398], [3.764, 5.927, 21.872], [9.015, 7.041, 21.586], [4.5, 10.253, 15.835], [1.905, 5.858, 19.101], [9.013, 1.793, 21.585], [7.246, 9.131, 16.673], [5.51, 5.837, 17.469], [3.768, 9.812, 23.348], [0.268, 7.368, 23.401], [10.606, 5.598, 19.808], [1.625, 4.832, 15.517], [5.522, 9.761, 21.392], [5.514, 1.789, 21.588], [1.889, 4.625, 17.613], [9.017, 8.514, 22.975], [7.264, 5.926, 21.875], [1.058, 6.649, 15.613], [5.283, 8.439, 16.575], [3.764, 0.676, 21.871], [7.254, 4.558, 23.352], [2.02, 9.761, 21.387], [0.285, 9.35, 16.191], [5.51, 3.264, 22.976], [9.46, 8.087, 18.666], [1.646, 7.686, 18.37], [5.477, 10.172, 19.288], [9.005, 4.513, 21.394], [7.268, 7.366, 23.402], [2.011, 4.511, 21.391], [9.064, 9.786, 19.308], [0.256, 4.558, 23.348], [3.759, 4.561, 23.349], [7.431, 2.863, 16.202], [3.945, 9.17, 14.109], [6.95, 1.901, 13.969], [8.518, 7.877, 15.89], [6.97, 3.541, 18.917], [4.883, 6.457, 15.501], [8.012, 5.041, 15.768], [2.005, 4.019, 10.847], [10.167, 4.078, 15.134], [0.558, 1.259, 16.941], [9.673, 9.342, 13.926], [5.21, 3.788, 13.14], [4.359, 1.522, 14.946], [1.562, 2.541, 14.78], [6.185, 5.663, 12.065], [9.669, 1.496, 14.205], [4.468, 3.466, 18.19]]}, "run_times": ["melt and quench of 2 cells with the learned potential PET-MAD, 64 runs (160 atoms): 2,989 to 5,808 s each on 4 vCPUs (AMD EPYC, Intel Xeon).", "r²SCAN relaxation, 128 runs (160 atoms): 133 to 1,210 s each on 16 vCPUs (AMD EPYC, Intel Xeon).", "HSE06 single point, 4 runs (160 atoms): 426 to 1,100 s each on 16 vCPUs (AMD EPYC, Intel Xeon)."]}